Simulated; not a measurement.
{"formula": "VCl2", "space_group": "P-3m1", "property": "a calculation that gave no result", "of": "relaxed structure and ground state", "method": {"name": "AM05", "program": "VASP 6.6.1", "in_general": "The crystal is relaxed with density functional theory in VASP, a plane-wave PAW code, using AM05, a GGA functional, with spin. DFT starts from a learned potential's guess (PET-MAD or PET-OMat) where that lies near the starting structure, and from the starting structure too where the guess goes far. A few collinear magnetic orders are tried wherever a moment survives, and the relaxation keeps the starting symmetry unless such an order lowers it. All this is at 0 K, for perfectly ordered crystals, without zero-point energy, spin–orbit coupling, a Hubbard U or long-range dispersion forces. VASP gives the energies, forces and stresses, and our own optimiser moves the atoms and the cell, with the stress corrected for the finite cutoff."}, "notes": ["Its times may leave out other runs that it had begun."], "structure": {"relaxed_in": null, "starting_structure": "a calculated one from the Materials Project", "before_relaxation": {"space_group": "P-3m1", "cell": {"a": 3.639, "c": 6.091}, "sites": [["V", "1a", 0, 0, 0], ["Cl", "2d", "1/3", "2/3", 0.2217]]}}, "notes_on_the_results": {"notes": ["The electrons did not reach self-consistency."]}, "run_times": {"this_calculation": ["VASP, AM05 single point (3 atoms, 75 k-points, spin-polarised, light settings): 13 s on 16 vCPUs (AMD EPYC).", "The learned potential PET-OMat, finite-difference Hessian to precondition DFT's relaxation, 2 runs (3 atoms): 9 to 11 s each on 4 vCPUs (AMD EPYC).", "VASP, AM05 relaxation (3 atoms, 75 k-points, spin-polarised, 10 steps): 30 min on 16 vCPUs (Intel Xeon).", "VASP, AM05 relaxation, with its SCF unconverged, 2 runs (3 atoms, 75 k-points, spin-polarised): 13 to 34 min each on 16 vCPUs.", "VASP, check of an input that wasn't run, unfinished: 1 s on 16 vCPUs (Intel Xeon).", "Together these used 20 vCPU-hours."]}}